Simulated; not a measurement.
{"formula": "Cu2GaSe2S", "space_group": "Cc", "property": "plasma frequency and Fermi velocity", "method": {"name": "r²SCAN", "program": "The DFT code and BoltzTraP2 26.3.1", "known_error": "In our tests on 28 metals, its plasma frequencies missed the measured ones by 13% in the median and were mostly too high, most of all in the magnets Fe and FeSn, at 1.7 and 2.6 times the measured."}, "notes": ["BoltzTraP2 interpolated the bands from 1828 irreducible k-points. The sums over the Fermi surface are at 300 K, without spin–orbit coupling. The plasma frequency is Drude's, unscreened. All electrons are taken to have one mean free path λ, which isn't calculated. Correlations that make electrons heavier are left out."], "values": {"plasma_frequency_eV": 2.63, "rms_fermi_velocity_1e5_m_per_s": 3.31, "resistivity_times_mean_free_path_1e-16_ohm_m2": 25.1, "lowest_plasma_frequency_eV": 2.22, "highest_plasma_frequency_eV": 3.04, "resistivity_times_mean_free_path_along_best_axis_1e-16_ohm_m2": 18.1, "resistivity_times_mean_free_path_along_worst_axis_1e-16_ohm_m2": 36.2}, "structure": {"cell": {"a": 6.688, "b": 11.626, "c": 6.607, "beta": 109.55}, "sites": [["Cu", "4a", 0, 0.0838, 0], ["Cu", "4a", 0.0161, 0.2591, 0.4996], ["Ga", "4a", 0.0078, 0.4185, 0.0014], ["Se", "4a", 0.1273, 0.0846, 0.38], ["Se", "4a", 0.1378, 0.2485, 0.8799], ["S", "4a", 0.1364, 0.4192, 0.3771]], "relaxed_in": "r²SCAN", "starting_structure": "a calculated one from the Open Quantum Materials Database"}, "ground_state": {"method": "r²SCAN", "program": "dft", "energy_above_hull_meV_per_atom": 7, "magnetic_order": "none"}, "notes_on_the_results": {"notes": ["The plasma frequency is 3.04 eV at 3° from c, 2.56 at 3° from the normal to the bc plane and 2.22 along b, with a root mean square of 2.63. On their own k-mesh, these sums have 0.49 states per eV and atom at the Fermi level.", "The resistivity times λ is 18.1 × 10⁻¹⁶ Ω m² at 2° from c, 27.3 at 2° from the normal to the bc plane and 36.2 along b, with a harmonic mean of 25.1.", "The remaining notes are on the crystal's structure and ground state.", "Another structure of this formula, one from OQMD in space group Cc too but with its atoms arranged differently, lies 7 meV per atom below the crystal."]}, "run_times": {"this_property": ["r²SCAN single point with band energies, 8 runs (12 atoms, 192 k-points): from 24 s (bands at 94 k-points) to 80 s (bands at 914 k-points) on 16 vCPUs (AMD EPYC), summing to 7.0 min.", "BoltzTraP2, band interpolation and Boltzmann transport, 4 runs (12 atoms, 5 bands): from 2 s (94 irreducible k-points) to 15 s (1,828 irreducible k-points) on 4 vCPUs (Intel Xeon), summing to 23 s.", "Together these used 1.9 vCPU-hours."]}}